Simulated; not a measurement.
{"formula": "BiCuP2Se6", "space_group": "P-31c", "property": "relaxed structure and formation energy", "method": {"name": "r²SCAN+rVV10", "program": "dft", "known_error": "On layered crystals in our tests, it missed measured formation enthalpies by 0.08 eV per atom and volumes by 1.9% on average. Its competing phases and elements may have used any of our builds. Put on one zero, their energies agreed within 0.13 meV per atom in nine of ten, but about one magnetic run in fifty ended in another state."}, "notes": ["A learned potential took the relaxation's first steps, and DFT finished it. No distortion of lower symmetry was looked for, except any that an order of spins or orbitals brings, so the crystal may be unstable against one.", "The values with spin–orbit coupling rest on a further run, with no atom moved. All the others leave it out. In our tests on four compounds of Pb, formation energies lay 0.12 eV per atom below measured enthalpies on average without the coupling, and 0.03 below with it.", "The hull is built from a list of measured and predicted phases of these elements, in the same method. Most of those were relaxed by a learned potential and then loosely by DFT, which in a few left the potential's cell as it was.", "In our tests the cohesive energies of 22 transition metals missed by 0.4 eV per atom on average, and a compound carries its elements' errors in proportion.", "Without spin–orbit coupling, which lowers free atoms of Tl, Pb, Bi and Po, the cohesive energy is too high.", "Through its 6 Se, Bi shares edges with 3 Cu, and corners with 6 P. Through its 6 Se, Cu shares edges with 3 Bi, and corners with 6 P. Through its 3 Se, P shares corners with 3 Bi and 3 Cu.", "Its band edges weren't searched for again with spin–orbit coupling, so its gap with that may be too wide. Its two gaps alone don't show whether spin–orbit coupling has inverted the bands.", "r²SCAN+rVV10 puts Cu's and Ag's filled d levels too high, so such a compound's gap is typically 0.6 to 1.1 eV too narrow, and can close.", "With spin–orbit coupling a gap in r²SCAN+rVV10 is usually too narrow, unless the bands are inverted, so it needn't be nearer the real one than the gap without."], "values": {"formation_energy_eV_per_atom": -0.21, "energy_above_hull_meV_per_atom": 18, "cohesive_energy_eV_per_atom": 3.21, "band_gap_eV": 0.95, "gap_is_direct": false, "least_direct_gap_eV": 0.99, "density_g_per_cm3": 5.45, "volume_Å3_per_atom": 24.64, "magnetic_order": "none", "formation_energy_with_spin_orbit_eV_per_atom": -0.183, "band_gap_with_spin_orbit_eV": 0.71, "least_direct_gap_with_spin_orbit_eV": 0.71, "dimensions_of_bonding": 2, "is_polar": false, "nearest_neighbours_Å": {"P–Se": 2.2, "Cu–Se": 2.67, "Bi–Se": 2.96}, "neighbours": {"Bi": "6 Se at 2.96 Å [BiSe₆ octahedron]", "Cu": "6 Se at 2.67 Å [CuSe₆ octahedron, angles 83 to 102°]", "P": "3 Se at 2.20 Å and 1 P at 2.26 Å", "Se": "1 P at 2.20 Å, 1 Cu at 2.67 Å and 1 Bi at 2.96 Å"}, "shortest_distances_of_other_pairs_Å": {"Bi–Cu": 3.78}, "lowest_mixture_of_other_formulas": [{"formula": "Bi4(P2Se6)3", "space_group": "P2_1/c", "share_of_atoms": 0.7, "formation_energy_eV_per_atom": -0.247, "structure_is_from": "the Materials Project"}, {"formula": "Cu3PSe4", "space_group": "Pmn2_1", "share_of_atoms": 0.267, "formation_energy_eV_per_atom": -0.195, "structure_is_from": "the Materials Project"}, {"formula": "PSe", "space_group": "P2_1/c", "share_of_atoms": 0.033, "formation_energy_eV_per_atom": -0.082, "structure_is_from": "the Materials Project"}], "energy_above_that_mixture_meV_per_atom": 18}, "measured": ["Measured: band gap 1.2 eV (powder, 295 K, diffuse reflectance).", "Measured: volume 24.57 Å³/atom (293 K, diffraction)."], "structure": {"cell": {"a": 6.539, "c": 13.308}, "sites": [["Bi", "2c", "1/3", "2/3", 0.25], ["Cu", "2a", 0, 0, 0.25], ["P", "4f", "1/3", "2/3", 0.6649], ["Se", "12i", 0.0299, 0.3261, 0.6203]], "relaxed_in": "r²SCAN+rVV10", "before_relaxation": {"source": "a calculated one from the Materials Project", "space_group": "P-31c", "cell": {"a": 6.612, "c": 14.738}, "sites": [["Bi", "2c", "1/3", "2/3", 0.25], ["Cu", "2a", 0, 0, 0.25], ["P", "4f", "1/3", "2/3", 0.6726], ["Se", "12i", 0.031, 0.325, 0.6323]]}}, "notes_on_the_results": {"notes": ["The strongest bonds, judged by their lengths, form layers, and the shortest contact between those is Se–Se at 3.80 Å.", "The formation energy is relative to rhombohedral Bi, fcc Cu, black P (measured enthalpies usually start from red P or else from white P, which lies higher) and trigonal Se.", "Another structure of this formula, a measured one (COD 4327329) in space group R-3, lies 12 meV per atom below the crystal. That structure has a formation energy of −0.222 eV per atom and 25.2 Å³ per atom, and is listed with 40 atoms in its primitive cell. On its own mesh of k-points, that structure's gap is 1.2 eV in r²SCAN+rVV10.", "No moments survive from a start with parallel spins.", "The band gap is indirect, from a point near k = (0.16, 0.16, 0.37) to Γ. The least direct gap lies at Γ. Here k is in the reciprocal axes of the conventional cell."]}, "run_times": {"relaxation_and_ground_state": ["r²SCAN+rVV10 single point, 2 runs (20 atoms): 12 s (96 k-points) and 18 s (32 k-points, spin-polarised) on 16 vCPUs (AMD EPYC).", "r²SCAN+rVV10 single point (20 atoms, 32 k-points): 19 s on 4 vCPUs (AMD EPYC).", "r²SCAN+rVV10 relaxation, 3 runs (20 atoms): from 16 s (48 k-points, 5 steps) to 21 s (32 k-points, 7 steps) on 16 vCPUs (AMD EPYC), summing to 54 s.", "r²SCAN+rVV10 single point with band energies, 3 runs (20 atoms, 75 k-points): from 11 s (bands at 12 k-points) to 15 s (bands at 36 k-points) on 16 vCPUs (AMD EPYC), summing to 39 s.", "r²SCAN+rVV10+SOC single point with band energies (20 atoms, 32 k-points, bands at 9 k-points): 25 s on 16 vCPUs (AMD EPYC).", "Together these used 41 vCPU-minutes."]}}